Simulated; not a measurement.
{"formula": "ScCu2Zn5", "space_group": "Immm", "property": "optical response and colour of a metal", "method": {"name": "r²SCAN", "program": "dft", "known_error": "In our tests on 21 metals, its reflectance near 633 nm missed the measured one by 4 percentage points in the median, but by 19 to 28 in copper, TiN and AuAl₂, and in an earlier test by 38 in VN."}, "notes": ["The spectrum is that of independent particles, without local fields or spin–orbit coupling. The free electrons' damping isn't calculated, but taken as 0.1 eV. The transitions between bands are smeared by 0.1 eV, and their lifetimes, which would smooth peaks and dips, are left out.", "A reflectance is a flat surface's at normal incidence, and the colour is that of its mirror reflection in daylight. They and ε are means over polarisations. The film is free-standing and has that mean ε, and the sunlight is AM1.5G. The sphere is far smaller than the wavelength, and a value for a range is a mean over photon energy. The dip is the lowest clear local minimum from 390 to 750 nm, and its place is only rough.", "r²SCAN puts the filled d bands of Cu too high, so any transitions from them begin too low, in a true metal by some tenths of an eV.", "The lowest plasmon is taken as the first energy at which ε₁ rises through zero with an ε₂ under 2, or under 5 if that zero is sharp. The strongest peak of energy loss can lie far higher. Over 8 eV ε₁ often grazes zero, so the plasmon can be many eV wide, and another zero could have counted. Its energy hasn't been tested against measurement."], "structure": {"cell": {"a": 3.062, "b": 7.851, "c": 9.709}, "sites": [["Sc", "2a", 0, 0, 0], ["Cu", "4j", 0.5, 0, 0.2442], ["Zn", "2d", 0.5, 0, 0.5], ["Zn", "8l", 0, 0.2179, 0.3623]], "relaxed_in": "r²SCAN", "starting_structure": "a calculated one from the Alexandria database"}, "values": {"unscreened_plasma_energy_of_free_electrons_eV": 6.1, "least_unscreened_plasma_energy_over_polarisations_eV": 5.44, "polarisation_of_plasmon_and_onset": "along a", "lowest_plasmon_eV": 12.67, "interband_onset_eV": null, "reflectance_percent": {"450 nm": 59, "550 nm": 59, "633 nm": 64, "650 nm": 64}, "permittivity_at_633_nm": {"ε1": -7.8, "ε2": 21}, "dip_in_reflectance": {"wavelength_nm": 410, "reflectance_percent": 56}, "interband_ε2": {"0.5 eV": 54, "0.75 eV": 43, "1 eV": 37, "1.25 eV": 32, "1.5 eV": 23, "2 eV": 20, "3 eV": 15, "5 eV": 4.8}, "plasmonic_quality_−ε1/ε2_at_633_nm": 0.38, "colour_CIELAB": {"L*": 82, "a*": 3, "b*": 1, "C*": 4}, "sunlight_absorbed_by_an_opaque_piece_percent": 33, "daylight_through_a_10_nm_film_percent": 22, "width_of_hyperbolic_range_eV": 0.0, "absorption_of_a_small_sphere_in_water_um2_per_um3": {"400 to 700 nm": 15, "700 to 1350 nm": 4.2}, "mean_interband_ε2_from_800_to_2500_nm": 37}, "ground_state": {"method": "r²SCAN", "program": "dft", "energy_above_hull_meV_per_atom": 61, "magnetic_order": "none"}, "notes_on_the_results": {"notes": ["The free electrons' plasma energy is 6.10 eV (6.8 along a, 5.4 along b and 6.0 along c). The plasmon is given for light polarised along a, where the crystal conducts best. With the transitions between bands, the lowest plasmon lies at 12.67 eV, where that polarisation's ε₁ rises through zero and ε₂, with the free electrons' part, is 0.75.", "For light polarised along a, the ε₂ of the transitions between bands is already over 1 at 0.3 eV, the lowest energy that is looked at, so no onset is given. A clear window, in which it stays under 1 just above the plasmon, is looked for only where the plasmon lies under 5 eV.", "At 633 nm, by axis, ε is −14 + 17i along a, −0.71 + 28i along b and −8.3 + 17i along c. Depending on the polarisation, it reflects 71% along a, 60% along b and 62% along c, a contrast of 11 points.", "The absorption of a small sphere of it in water has no strong, clear peak between 0.5 and 5 eV, but rises to 98 μm² per μm³ by 5 eV. The sphere's plasmon needs ε₁ near −3.5 and a small ε₂.", "From 1.57 eV to 1.90 eV, ε₁ is negative for one polarisation and positive for another, and that is the widest of several such stretches. But to count as hyperbolic it has to be larger in size than ε₂ in both, and no such range is 0.05 eV wide. Within that stretch it comes nearest at 1.72 eV, where ε is −18 + 20i along a, 2.8 + 27i along b and −8.9 + 17i along c."]}, "run_times": {"this_property": ["r²SCAN single point with independent-particle optics (8 atoms, 576 k-points, 288-point k-mesh for the optics, 99 bands, k·p interpolation between the k-points): 71 s on 4 vCPUs (AMD EPYC)."]}}